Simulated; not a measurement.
{"series": "The ions of Ti(OMe)4L (L neutral), in the gas", "what_changes": "the ligand L", "about": "These values are gathered from the members' own records, and the series may have further members that aren't given here. A pair of members is compared in the methods that have both. The methods disagree on it if two put it in opposite orders, each by more than any stated margin, and it's otherwise too close to tell if one is within that margin. Signs are counted likewise. A percentage is null where the mean size is within the margin. Agreement between methods doesn't show that they're right.", "quantities": [{"quantity": "the vertical ionisation energy, in eV", "methods_and_checks": ["Single points in PySCF, in a triple-zeta basis with diffuse functions (quadruple zeta for CCSD(T)), on ωB97X-D3(BJ) structures, with a shared spin–orbit shift and, unless the value is vertical, zero-point energy. A member may never have been made. The check that follows covers only the members that are marked as within it. On 24 measured vertical ionisation energies of transition metals' compounds (d⁰ and d¹⁰ halides and oxides, metallocenes and two carbonyls), ωB97M-V is off by a mean of 0.22 eV (2.3%), which passes the limit of 5% that was set beforehand, as do its trends."], "members": [{"member": "Ti(OMe)4(AsH3) (L = AsH3, arsine)", "ωB97M-V": 9.64, "PBE0-D3(BJ)": 9.06, "r²SCAN-D4": 8.64, "B2GP-PLYP-D3(BJ)": 9.59}, {"member": "Ti(OMe)4(NHMe2) (L = NHMe2, dimethylamine)", "ωB97M-V": 9.2, "PBE0-D3(BJ)": 8.68, "r²SCAN-D4": 8.24, "B2GP-PLYP-D3(BJ)": 9.27}, {"member": "Ti(OMe)4(OH2) (L = OH2, aqua)", "ωB97M-V": 9.55, "PBE0-D3(BJ)": 9.0, "r²SCAN-D4": 8.6, "B2GP-PLYP-D3(BJ)": 9.44}, {"member": "Ti(OMe)4(OMe2) (L = OMe2, dimethyl ether)", "ωB97M-V": 9.3, "PBE0-D3(BJ)": 8.82, "r²SCAN-D4": 8.4, "B2GP-PLYP-D3(BJ)": 9.28}, {"member": "Ti(OMe)4(SMe2) (L = SMe2, dimethyl sulfide)", "ωB97M-V": 8.71, "PBE0-D3(BJ)": 8.33, "r²SCAN-D4": 7.99, "B2GP-PLYP-D3(BJ)": 8.6}], "agreement": {"margin": 0.05, "all methods": {"on_each_member's_sign": {"agree": 5, "disagree": 0}, "on_each_pair's_order": {"agree": 8, "disagree": 0, "too_close_to_tell": 2}}, "PBE0-D3(BJ) against ωB97M-V": {"on_each_member's_sign": {"agree": 5, "disagree": 0}, "on_each_pair's_order": {"agree": 10, "disagree": 0}, "mean_difference": -0.502, "mean_absolute_difference_as_percent_of_the_mean_size": 5.4, "mean_absolute_difference_in_changes_between_members_as_percent_of_their_mean_size": 21.3}, "r²SCAN-D4 against ωB97M-V": {"on_each_member's_sign": {"agree": 5, "disagree": 0}, "on_each_pair's_order": {"agree": 9, "disagree": 0, "too_close_to_tell": 1}, "mean_difference": -0.906, "mean_absolute_difference_as_percent_of_the_mean_size": 9.8, "mean_absolute_difference_in_changes_between_members_as_percent_of_their_mean_size": 28.1}, "B2GP-PLYP-D3(BJ) against ωB97M-V": {"on_each_member's_sign": {"agree": 5, "disagree": 0}, "on_each_pair's_order": {"agree": 9, "disagree": 0, "too_close_to_tell": 1}, "mean_difference": -0.044, "mean_absolute_difference_as_percent_of_the_mean_size": 0.8, "mean_absolute_difference_in_changes_between_members_as_percent_of_their_mean_size": 20.4}}}, {"quantity": "the adiabatic ionisation energy, in eV", "methods_and_checks": ["Single points in PySCF, in a triple-zeta basis with diffuse functions (quadruple zeta for CCSD(T)), on ωB97X-D3(BJ) structures, with a shared spin–orbit shift and, unless the value is vertical, zero-point energy. A member may never have been made. Each ion has the lowest form that any start reached. Other isomers weren't searched for, and may lie lower. The check that follows covers only the members that are marked as within it. On 23 measured adiabatic ionisation energies of transition metals' compounds (small oxides, carbonyls, Cp compounds and three monofluorides), ωB97M-V is off by a mean of 0.22 eV (2.9%), which passes the limit of 5% that was set beforehand, as do its trends."], "members": [{"member": "Ti(OMe)4(AsH3) (L = AsH3, arsine)", "note": "Ti(OMe)4(AsH3)⁺ has 1 stretched or broken Ti–As bond (4.60 Å), 1 stretched or broken As–H bond (2.33 Å) and 1 new O–H contact at a bonding distance (0.99 Å). Without the long bonds, its pieces are C4H13O4Ti (Hirshfeld charge +0.84) and AsH2 (Hirshfeld charge +0.16). So this value isn't comparable with an intact ion's.", "ωB97M-V": 7.17, "PBE0-D3(BJ)": 7.09, "r²SCAN-D4": 7.16, "B2GP-PLYP-D3(BJ)": 7.08}, {"member": "Ti(OMe)4(NHMe2) (L = NHMe2, dimethylamine)", "note": "Ti(OMe)4(NHMe2)⁺ has 1 stretched or broken Ti–N bond (3.55 Å). Without the long bond, its pieces are C4H12O4Ti (Hirshfeld charge +0.26) and C2H7N (Hirshfeld charge +0.74). DFT tends to favour such a sharing of the charge falsely. So this value isn't comparable with an intact ion's.", "ωB97M-V": 7.54, "PBE0-D3(BJ)": 7.27, "r²SCAN-D4": 7.24, "B2GP-PLYP-D3(BJ)": 7.46}, {"member": "Ti(OMe)4(OH2) (L = OH2, aqua)", "ωB97M-V": 8.36, "PBE0-D3(BJ)": 8.2, "r²SCAN-D4": 8.11, "B2GP-PLYP-D3(BJ)": 8.36}, {"member": "Ti(OMe)4(OMe2) (L = OMe2, dimethyl ether)", "ωB97M-V": 8.14, "PBE0-D3(BJ)": 7.96, "r²SCAN-D4": 7.88, "B2GP-PLYP-D3(BJ)": 8.11}, {"member": "Ti(OMe)4(SMe2) (L = SMe2, dimethyl sulfide)", "note": "Ti(OMe)4(SMe2)⁺ has 1 stretched or broken Ti–S bond (3.69 Å). Without the long bond, its pieces are C4H12O4Ti (Hirshfeld charge +0.32) and C2H6S (Hirshfeld charge +0.68). They share the spin, and are closest at O and S (2.35 Å). DFT tends to favour such a sharing of the charge falsely. So this value isn't comparable with an intact ion's.", "ωB97M-V": 7.66, "PBE0-D3(BJ)": 7.45, "r²SCAN-D4": 7.37, "B2GP-PLYP-D3(BJ)": 7.58}], "agreement": {"margin": 0.05, "all methods": {"on_each_member's_sign": {"agree": 5, "disagree": 0}, "on_each_pair's_order": {"agree": 10, "disagree": 0}}, "PBE0-D3(BJ) against ωB97M-V": {"on_each_member's_sign": {"agree": 5, "disagree": 0}, "on_each_pair's_order": {"agree": 10, "disagree": 0}, "mean_difference": -0.18, "mean_absolute_difference_as_percent_of_the_mean_size": 2.3, "mean_absolute_difference_in_changes_between_members_as_percent_of_their_mean_size": 14.4}, "r²SCAN-D4 against ωB97M-V": {"on_each_member's_sign": {"agree": 5, "disagree": 0}, "on_each_pair's_order": {"agree": 10, "disagree": 0}, "mean_difference": -0.222, "mean_absolute_difference_as_percent_of_the_mean_size": 2.9, "mean_absolute_difference_in_changes_between_members_as_percent_of_their_mean_size": 20.8}, "B2GP-PLYP-D3(BJ) against ωB97M-V": {"on_each_member's_sign": {"agree": 5, "disagree": 0}, "on_each_pair's_order": {"agree": 10, "disagree": 0}, "mean_difference": -0.056, "mean_absolute_difference_as_percent_of_the_mean_size": 0.7, "mean_absolute_difference_in_changes_between_members_as_percent_of_their_mean_size": 7.7}}}, {"quantity": "the adiabatic electron affinity, in eV", "methods_and_checks": ["Single points in PySCF, in a triple-zeta basis with diffuse functions (quadruple zeta for CCSD(T)), on ωB97X-D3(BJ) structures, with a shared spin–orbit shift and, unless the value is vertical, zero-point energy. A member may never have been made. Each ion has the lowest form that any start reached. Other isomers weren't searched for, and may lie lower. The check that follows covers only the members that are marked as within it. On 36 measured adiabatic electron affinities of transition metals' compounds (mostly oxides and carbonyls, with only two halides), ωB97M-V is off by a mean of 0.20 eV (9.8%), which passes the limit of 12% that was set beforehand, as do its trends."], "members": [{"member": "Ti(OMe)4(AsH3) (L = AsH3, arsine)", "note": "Ti(OMe)4(AsH3)⁻ has 1 stretched or broken Ti–As bond (4.02 Å). Without the long bond, its pieces are C4H12O4Ti (Hirshfeld charge -0.94) and AsH3 (Hirshfeld charge -0.06). So this value isn't comparable with an intact ion's.", "ωB97M-V": 0.64, "PBE0-D3(BJ)": 0.47, "r²SCAN-D4": 0.17, "B2GP-PLYP-D3(BJ)": 0.27}, {"member": "Ti(OMe)4(NHMe2) (L = NHMe2, dimethylamine)", "ωB97M-V": 0.51, "PBE0-D3(BJ)": 0.31, "r²SCAN-D4": 0.02, "B2GP-PLYP-D3(BJ)": 0.16}, {"member": "Ti(OMe)4(OH2) (L = OH2, aqua)", "note": "Ti(OMe)4(OH2)⁻ has 1 stretched or broken Ti–O bond (3.46 Å). Without the long bond, its pieces are C4H12O4Ti (Hirshfeld charge -0.87) and OH2 (Hirshfeld charge -0.12). So this value isn't comparable with an intact ion's.", "ωB97M-V": 0.68, "PBE0-D3(BJ)": 0.58, "r²SCAN-D4": 0.22, "B2GP-PLYP-D3(BJ)": 0.37}, {"member": "Ti(OMe)4(OMe2) (L = OMe2, dimethyl ether)", "ωB97M-V": 0.51, "PBE0-D3(BJ)": 0.31, "r²SCAN-D4": 0.02, "B2GP-PLYP-D3(BJ)": 0.16}, {"member": "Ti(OMe)4(SMe2) (L = SMe2, dimethyl sulfide)", "ωB97M-V": 0.62, "PBE0-D3(BJ)": 0.39, "r²SCAN-D4": 0.13, "B2GP-PLYP-D3(BJ)": 0.25}], "agreement": {"margin": 0.05, "all methods": {"on_each_member's_sign": {"agree": 3, "disagree": 0, "too_close_to_tell": 2}, "on_each_pair's_order": {"agree": 7, "disagree": 0, "too_close_to_tell": 3}}, "PBE0-D3(BJ) against ωB97M-V": {"on_each_member's_sign": {"agree": 5, "disagree": 0}, "on_each_pair's_order": {"agree": 7, "disagree": 0, "too_close_to_tell": 3}, "mean_difference": -0.18, "mean_absolute_difference_as_percent_of_the_mean_size": 30.4, "mean_absolute_difference_in_changes_between_members_as_percent_of_their_mean_size": 61.7}, "r²SCAN-D4 against ωB97M-V": {"on_each_member's_sign": {"agree": 3, "disagree": 0, "too_close_to_tell": 2}, "on_each_pair's_order": {"agree": 7, "disagree": 0, "too_close_to_tell": 3}, "mean_difference": -0.48, "mean_absolute_difference_as_percent_of_the_mean_size": 81.1, "mean_absolute_difference_in_changes_between_members_as_percent_of_their_mean_size": 17.0}, "B2GP-PLYP-D3(BJ) against ωB97M-V": {"on_each_member's_sign": {"agree": 5, "disagree": 0}, "on_each_pair's_order": {"agree": 7, "disagree": 0, "too_close_to_tell": 3}, "mean_difference": -0.35, "mean_absolute_difference_as_percent_of_the_mean_size": 59.1, "mean_absolute_difference_in_changes_between_members_as_percent_of_their_mean_size": 29.8}}}, {"quantity": "the peak of the total cross section for ionisation by electrons, in Å²", "methods_and_checks": ["The binary-encounter-Bethe (BEB) model, on PySCF's Hartree–Fock orbitals with its threshold moved to DFT's ionisation energy, or on G₀W₀'s levels from ωB97X-D3(BJ). Both have core potentials beyond Ne. On 1 measured peak cross section of a transition metal's compound, BEB on Hartree–Fock's levels is off by 0.30 Å² (2.0%), but that is too few to judge."], "members": [{"member": "Ti(OMe)4(AsH3) (L = AsH3, arsine)", "BEB on Hartree–Fock's levels": 24.7, "BEB on G₀W₀'s levels": 29.1}, {"member": "Ti(OMe)4(NHMe2) (L = NHMe2, dimethylamine)", "BEB on Hartree–Fock's levels": 28.6, "BEB on G₀W₀'s levels": 33.3}, {"member": "Ti(OMe)4(OH2) (L = OH2, aqua)", "BEB on Hartree–Fock's levels": 22.3, "BEB on G₀W₀'s levels": 26.4}, {"member": "Ti(OMe)4(OMe2) (L = OMe2, dimethyl ether)", "BEB on Hartree–Fock's levels": 27.4, "BEB on G₀W₀'s levels": 32.4}, {"member": "Ti(OMe)4(SMe2) (L = SMe2, dimethyl sulfide)", "BEB on Hartree–Fock's levels": 29.5, "BEB on G₀W₀'s levels": 34.8}], "agreement": {"BEB on G₀W₀'s levels against BEB on Hartree–Fock's levels": {"on_each_member's_sign": {"agree": 5, "disagree": 0}, "on_each_pair's_order": {"agree": 10, "disagree": 0}, "mean_difference": 4.7, "mean_absolute_difference_as_percent_of_the_mean_size": 17.7, "mean_absolute_difference_in_changes_between_members_as_percent_of_their_mean_size": 16.4}}}, {"quantity": "the mean static electronic polarisability, in Å³", "methods_and_checks": ["ωB97M-V without its VV10 term, in PySCF, with all electrons in x2c-TZVPPall and diffuse functions. The polarisability is the electronic part alone, from the dipole in small static fields. The check that follows covers only the members that are marked as within it. On 16 measured polarisabilities (of hydrides, halides, three metallocenes and OsO4), ωB97M-V is off by a mean of 0.31 Å³ (3.6%), which passes the limit of 6% that was set beforehand, as do its trends."], "members": [{"member": "Ti(OMe)4(AsH3) (L = AsH3, arsine)", "ωB97M-V": 21.4}, {"member": "Ti(OMe)4(NHMe2) (L = NHMe2, dimethylamine)", "ωB97M-V": 21.4}, {"member": "Ti(OMe)4(OH2) (L = OH2, aqua)", "ωB97M-V": 17.6}, {"member": "Ti(OMe)4(OMe2) (L = OMe2, dimethyl ether)", "ωB97M-V": 20.9}, {"member": "Ti(OMe)4(SMe2) (L = SMe2, dimethyl sulfide)", "ωB97M-V": 23.4}]}]}